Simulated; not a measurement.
{"formula": "PtTe2", "space_group": "P-3m1", "property": "dilute substitutional solute", "of": {"solute": "Sn"}, "method": {"name": "r²SCAN+rVV10 supercell, relaxed in a fixed cell and corrected for its strain", "program": "dft", "known_error": "In pure non-magnetic metals, plain r²SCAN missed 22 measured heats of solution by 0.13 eV on average and up to 0.5, 32 changes of volume by 0.6 Å³ and up to 3.8, with transition metals' the worst, and 18 bindings with a vacancy by 0.07 eV and up to 0.2, and all three heats at saturation were 0.3 to 0.7 eV too high; no compound was checked."}, "notes": ["One atom of Sn took the place of one of Te or Pt in a supercell of 54 atoms that repeats every 12.1 Å, and the atoms were relaxed in the fixed cell. Each of two unlike sites was calculated.", "The values leave out spin–orbit coupling."], "structure": {"cell": {"a": 4.041, "c": 5.301}, "sites": [["Pt", "1a", 0, 0, 0], ["Te", "2d", "1/3", "2/3", 0.2569]], "relaxed_in": "r²SCAN+rVV10", "starting_structure": "a measured one from the Crystallography Open Database"}, "values": {"replaces": "Te", "heat_of_solution_from_its_element_eV": -0.61, "chemical_potential_of_the_replaced_atom_for_that_heat_from_its_element_eV": -0.48, "replaces_at_saturation": "Pt", "heat_of_solution_at_saturation_eV": 0.27, "change_of_volume_Å3_per_solute_atom": -1.3}, "ground_state": {"method": "r²SCAN+rVV10", "program": "dft", "energy_above_hull_meV_per_atom": 0, "magnetic_order": "none"}, "notes_on_the_results": {"notes": ["Its heat of solution on Te is −0.61 eV, counted from grey Sn (space group Fd-3m), so dissolving it gives off heat. That is for the growth of the host that favours the solute most, with a chemical potential, counted from the element at 0 K, of −0.48 eV for Te, in equilibrium with solid Pt₂Te₃ from the Materials Project. The heat would be −0.32 eV on Pt, in the growth that favours each. So those differences needn't be site preferences. The Sn prefers the site of Te to that of Pt by 1.26 eV where the host is grown poorest in Te, and the site of Pt to that of Te by 0.19 eV where it is poorest in Pt. At saturation the heat on Pt is 0.27 eV, with chemical potentials, counted from the elements at 0 K, of −0.59 eV for Sn and −1.28 eV for Pt, in equilibrium with elemental Te and solid Sn₃Te₄ from Alexandria. That heat depends on how stable solid Sn₃Te₄ really is, for which only a predicted structure was used. The higher the heat at saturation, the less dissolves. r²SCAN+rVV10 puts grey tin about 0.1 eV too low beside the metal, which raises a heat that is counted from it.", "With the Sn on Te, relaxing moves the nearest atoms: 3 Pt by under 0.01 Å. The Sn ends 0.05 Å off the site, and as nearest neighbours has 3 Pt at 2.73 Å. By the cell's stress and the host's bulk modulus, each atom of Sn would shrink the crystal by 1.3 Å³, or 5% of a mean atom's volume. This state has no moments, and no run started with one on the solute.", "On Pt the Sn would change the volume by +11.6 Å³, and has 6 Te at 2.89 Å.", "No site between the atoms was calculated. Each cell was relaxed again after the Sn had been pushed 0.3 Å off its place, so that no symmetry could hold it. That gained no more than 0.02 eV. A lower form may still have been missed. Zero-point motion and the entropy of vibrations are left out."]}, "run_times": {"this_property": ["Choice of a supercell: 4 s on 16 vCPUs (AMD EPYC).", "r²SCAN+rVV10 single point, 3 runs (3 atoms, 2,250 k-points): 11 to 14 s each on 4 vCPUs (AMD EPYC), summing to 38 s.", "r²SCAN+rVV10 single point, 4 runs (54 atoms): from 41 s (16 k-points, spin-polarised) to 2.3 min (5×5×5 k-mesh) on 16 vCPUs (AMD EPYC), summing to 5.4 min.", "r²SCAN+rVV10 relaxation in a fixed cell, 6 runs (54 atoms, 16 k-points): from 30 s (4 steps) to 2.0 min (7 steps) on 16 vCPUs (AMD EPYC), summing to 6.9 min.", "Together these used 3.3 vCPU-hours.", "Its runs, timed or not, include those on the perfect crystal, but not any shared ones behind its elements' energies and its competing phases."]}}